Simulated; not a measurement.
{"formula": "CaZn6", "space_group": "Pnma", "property": "Bader charges", "method": {"name": "r²SCAN, with Bader's analysis of the density", "program": "our DFT code", "known_error": "In our tests on over 100 crystals, our DFT code's and VASP's mean charges of an element differed by 0.01 e in the median, and by about 0.3 e at most, in perchlorates, where our DFT code's match a calculation with all the electrons."}, "notes": ["Sites are numbered by element in the order of the structure's list, and are given only where an element's atoms differ by 0.05 e or more.", "A Bader charge is not an oxidation state: in a salt it's usually smaller, and in an alloy it also counts how the atoms share the space.", "Our own script averages the atoms' charges, and gives any maximum of the density on a bond between two like atoms of a non-metal or metalloid to those atoms.", "Electrons between the atoms, as in an electride, count as an atom's unless the density has a maximum there."], "values": {"mean_charges_e": {"Ca": 1.34, "Zn": -0.22}, "charges_of_unlike_sites_e": {"Zn1": -0.29, "Zn2": -0.26, "Zn3": -0.09, "Zn4": -0.3, "Zn5": -0.21}, "mean_basin_volumes_Å3": {"Ca": 13.5, "Zn": 16.8}}, "structure": {"cell": {"a": 8.342, "b": 5.176, "c": 10.589}, "sites": [["Ca", "4c", 0.2395, 0.25, 0.0606], ["Zn", "4c", 0.087, 0.25, 0.5196], ["Zn", "4c", 0.1882, 0.25, 0.752], ["Zn", "4c", 0.3631, 0.25, 0.3589], ["Zn", "4c", 0.438, 0.25, 0.5937], ["Zn", "8d", 0.0662, 0.0107, 0.3096]], "relaxed_in": "r²SCAN", "starting_structure": "a calculated one from the Alexandria database"}, "ground_state": {"method": "r²SCAN", "program": "our DFT code", "energy_above_hull_meV_per_atom": 22, "magnetic_order": "none"}, "run_times": {"this_property": ["Our DFT code, r²SCAN single point with Bader charges (28 atoms, 200 k-points): 54 s on 16 vCPUs (Intel Xeon)."]}}